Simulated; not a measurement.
{"formula": "CaNiAu", "space_group": "Imma", "property": "relaxed structure and formation energy", "method": {"name": "r²SCAN", "program": "our DFT code", "known_error": "On alloys and other crystals with few anions or none in our tests, it missed measured formation enthalpies by 0.05 eV per atom and volumes by 1.5% on average. Its competing phases and elements may have used any of our builds. Put on one zero, their energies agreed within 0.13 meV per atom in nine of ten, but about one magnetic run in fifty ended in another state."}, "notes": ["The values with spin–orbit coupling rest on a further run, with no atom moved. All the others leave it out. In our tests on six compounds, our DFT code and VASP differed by 0.01 eV per atom on average in the coupling's effect on the formation energy.", "The hull is built from a list of measured and predicted phases of these elements, in the same method. Most of those were relaxed by a learned potential and then loosely by DFT, which in a few left the potential's cell as it was.", "In our tests the cohesive energies of 22 transition metals missed by 0.4 eV per atom on average, and a compound carries its elements' errors in proportion.", "The states at the Fermi level are averaged over about 0.1 eV.", "The formation energy is relative to fcc Ca, ferromagnetic fcc Ni and fcc Au.", "Our list of phases has no other structure of this formula, so none was compared."], "values": {"formation_energy_eV_per_atom": -0.436, "energy_above_hull_meV_per_atom": 132, "cohesive_energy_eV_per_atom": 3.82, "band_gap_eV": 0.0, "states_at_fermi_level_per_eV_per_atom": 0.39, "unenhanced_sommerfeld_coefficient_mJ_per_K2_per_mol_of_atoms": 0.92, "density_g_per_cm3": 9.13, "volume_Å3_per_atom": 17.94, "magnetic_order": "none", "formation_energy_with_spin_orbit_eV_per_atom": -0.458, "band_gap_with_spin_orbit_eV": 0.0, "states_at_fermi_level_with_spin_orbit_per_eV_per_atom": 0.38, "dimensions_of_bonding": 3, "is_polar": false, "nearest_neighbours_Å": {"Ni–Ni": 2.61, "Ni–Au": 2.65, "Ca–Ni": 2.98}, "neighbours": {"Ca": "6 Ni (2 at 2.98 and 4 at 3.26 Å), 6 Au (4 at 3.09 and 2 at 3.15 Å) and 4 Ca (2 at 3.27 and 2 at 3.28 Å)", "Ni": "2 Ni at 2.61 Å, 4 Au at 2.65 Å and 6 Ca (2 at 2.98 and 4 at 3.26 Å) [icosahedron]", "Au": "4 Ni at 2.65 Å, 2 Au at 2.81 Å and 6 Ca (4 at 3.09 and 2 at 3.15 Å) [icosahedron]"}, "lowest_mixture_of_other_formulas": [{"formula": "CaAu", "space_group": "P2_1/m", "share_of_atoms": 0.667, "formation_energy_eV_per_atom": -0.853, "structure_is_by_analogy": true}, {"formula": "Ni", "share_of_atoms": 0.333}], "energy_above_that_mixture_meV_per_atom": 132}, "structure": {"cell": {"a": 5.628, "b": 5.225, "c": 7.32}, "sites": [["Ca", "4e", 0, 0.25, 0.6346], ["Ni", "4a", 0, 0, 0], ["Au", "4c", 0.25, 0.25, 0.25]], "relaxed_in": "r²SCAN", "before_relaxation": {"source": "a guess, made by putting other elements into a known structure and scaling its cell", "space_group": "Imma", "cell": {"a": 5.159, "b": 5.607, "c": 7.491}, "sites": [["Ca", "4e", 0, 0.25, 0.6248], ["Ni", "4a", 0, 0, 0], ["Au", "4c", 0.25, 0.25, 0.25]]}}, "notes_on_the_results": {"notes": ["DFT reaches this structure both by itself and after a learned potential has taken the relaxation's first steps. No distortion of lower symmetry was looked for, except any that an order of spins or orbitals brings, so the crystal may be unstable against one.", "No lower state came from starting with parallel or opposed spins."]}, "run_times": {"relaxation_and_ground_state": ["The learned potential PET-OMat, first guess at the structure, which DFT may not use (6 atoms): 8 s on 4 vCPUs (AMD EPYC).", "Our DFT code, r²SCAN single point, 12 runs: from 5 s (6 atoms, 300 k-points, light settings) to 26 s (12 atoms, 150 k-points, spin-polarised, light settings) on 4 vCPUs (AMD EPYC), summing to 2.8 min.", "Our DFT code, r²SCAN single point, 2 runs (12 atoms, spin-polarised, light settings): 11 s (160 k-points) and 21 s (192 k-points) on 16 vCPUs (AMD EPYC).", "Our DFT code, r²SCAN relaxation, 3 runs (6 atoms): from 7 s (5×5×5 k-mesh, 2 steps) to 18 s (7×7×7 k-mesh, 5 steps) on 4 vCPUs (AMD EPYC), summing to 39 s.", "Our DFT code, r²SCAN relaxation (6 atoms, 10×10×10 k-mesh, 5 steps): 13 s on 16 vCPUs (AMD EPYC).", "Our DFT code, r²SCAN single point with band energies (6 atoms, 432 k-points, bands at 322 k-points): 10 s on 16 vCPUs (AMD EPYC).", "Our DFT code, r²SCAN single point with density of states (6 atoms, 6×6×6 k-mesh, 12×12×12 k-mesh for the density of states): 13 s on 4 vCPUs (AMD EPYC).", "Our DFT code, r²SCAN+SOC single point with density of states (6 atoms, 6×6×6 k-mesh, 12×12×12 k-mesh for the density of states): 25 s on 16 vCPUs (AMD EPYC).", "Together these used 36 vCPU-minutes."]}}